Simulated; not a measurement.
{"formula": "Ca2Co3O8", "space_group": "P6_3mc", "property": "relaxed structure and formation energy", "method": {"name": "r²SCAN+U (U = 2.3 eV on Co)", "program": "dft", "known_error": "On oxides and halides with a U in our tests, it missed measured formation enthalpies by 0.03 eV per atom and volumes by 1% on average. Its competing phases and elements may have used any of our builds. Put on one zero, their energies agreed within 0.13 meV per atom in nine of ten, but about one magnetic run in fifty ended in another state."}, "notes": ["A learned potential took the relaxation's first steps, and DFT finished it. No distortion of lower symmetry was looked for, except any that an order of spins or orbitals brings, so the crystal may be unstable against one.", "The hull is built from a list of measured and predicted phases of these elements, in the same method. Most of those were relaxed by a learned potential and then loosely by DFT, which in a few left the potential's cell as it was.", "The energies of the metals with a U, and of O₂, F₂ and Cl₂, each have a shift that is fitted to measured formation enthalpies.", "A label such as Ca1 counts that element's sites, in the structure's order.", "The formation energy is relative to fcc Ca, Co's fitted energy and O₂'s fitted energy.", "The relaxed crystal is itself among the listed phases, one from the Materials Project.", "In our tests on oxides, the gap in r²SCAN with a U missed measured ones by 0.5 eV on average, and was about as often too wide as too narrow.", "r²SCAN+U can choose the wrong magnetic order, or give one to a crystal that really has none."], "caution": "Some of these results are doubtful; see the notes after them.", "structure": {"cell": {"a": 5.766, "c": 10.441}, "sites": [["Ca", "2b", "1/3", "2/3", 0], ["Ca", "2b", "1/3", "2/3", 0.4146], ["Co", "6c", 0.1644, 0.8356, 0.6922], ["O", "2a", 0, 0, 0.0962], ["O", "2b", "1/3", "2/3", 0.7872], ["O", "6c", 0.1516, 0.8484, 0.2808], ["O", "6c", 0.4786, 0.5214, 0.5956]], "relaxed_in": "r²SCAN+U (U = 2.3 eV on Co)", "before_relaxation": {"source": "a calculated one from the Alexandria database", "space_group": "P6_3mc", "cell": {"a": 5.847, "c": 10.463}, "sites": [["Ca", "2b", "1/3", "2/3", 0], ["Ca", "2b", "1/3", "2/3", 0.4112], ["Co", "6c", 0.1644, 0.8356, 0.6893], ["O", "2a", 0, 0, 0.0934], ["O", "2b", "1/3", "2/3", 0.7849], ["O", "6c", 0.1511, 0.8489, 0.2777], ["O", "6c", 0.4778, 0.5222, 0.5921]]}}, "values": {"formation_energy_eV_per_atom": -1.645, "energy_above_hull_meV_per_atom": 134, "band_gap_eV": 1.27, "gap_is_direct": true, "least_direct_gap_eV": 1.27, "density_g_per_cm3": 4.25, "volume_Å3_per_atom": 11.56, "magnetic_order": "ferromagnetic", "kind_of_order_is_decided_in_this_method": false, "net_moment_μB_per_formula_unit": 3.0, "dimensions_of_bonding": 3, "is_polar": true, "nearest_neighbours_Å": {"Co–O": 1.83, "Ca–O": 2.13}, "neighbours": {"Ca1": "4 O (3 at 2.13 and 1 at 2.22 Å) [CaO₄ tetrahedron, angles 100 to 118°]", "Ca2": "6 O (3 at 2.29 and 3 at 2.38 Å)", "Co": "6 O at 1.83 to 1.96 Å [CoO₆ octahedron, angles 80 to 99°]", "O1": "3 Co at 1.92 Å", "O2": "3 Co at 1.96 Å and 1 Ca at 2.22 Å", "O3": "2 Co at 1.83 Å (102° apart) and 1 Ca at 2.29 Å", "O4": "2 Co at 1.88 Å (102° apart) and 2 Ca at 2.13 and 2.38 Å"}, "shortest_distances_of_other_pairs_Å": {"Co–Co": 2.84, "Ca–Co": 3.35, "Ca–Ca": 3.45}, "lowest_mixture_of_other_formulas": [{"formula": "CaCo2O4", "space_group": "Pmmn", "share_of_atoms": 0.808, "formation_energy_eV_per_atom": -1.879, "structure_is_from": "the Materials Project"}, {"formula": "CaO2", "space_group": "C2/c", "share_of_atoms": 0.115, "formation_energy_eV_per_atom": -2.259, "structure_is_from": "OQMD"}, {"formula": "O2", "share_of_atoms": 0.077}], "energy_above_that_mixture_meV_per_atom": 134}, "notes_on_the_results": {"notes": ["Through its 4 O, Ca1 shares corners with 3 Ca (Ca–O–Ca 100°) and 9 Co. Through its 6 O, Ca2 shares edges with 3 Co, and corners with 3 Ca (Ca–O–Ca 100°) and 6 Co. Through its 6 O, Co shares edges with 1 Ca and 4 Co, and corners with 5 Ca.", "Another structure of this formula, one from the Materials Project in space group P-1, lies 94 meV per atom below the crystal. That structure has a formation energy of −1.739 eV per atom and 11.1 Å³ per atom, and is listed with 13 atoms in its primitive cell. On its own mesh of k-points, that structure's gap is 1.5 eV in r²SCAN+U (a full calculation may find another magnetic order, and a gap that differs by about 1 eV).", "The magnetic order is undecided, since the lowest states are too close to rank with confidence.", "Occupations of the d shells' natural orbitals, out of 1 for each spin, with U = 2.3 eV on Co: Co, majority 1.00, 0.99 × 2, 0.52, 0.50 and minority 0.99 × 2, 0.50, 0.33, 0.29.", "The electrons with a U may settle in several states, and this is the lowest that a search found in this cell.", "The band gap is direct, at a point near k = (0.32, 0.32, 0). Both edges of the gap belong to the minority spin. The conduction bands are as low at H, to within 0.01 eV. Here k is in the reciprocal axes of the conventional cell."]}, "run_times": {"relaxation_and_ground_state": ["The learned potential PET-OMat, first guess at the structure, which DFT may not use (26 atoms): 10 s on 4 vCPUs (Intel Xeon).", "r²SCAN+U single point, 17 runs (26 atoms): from 14 s (32 k-points, spin-polarised, light settings) to 4.4 min (48 k-points, spin-polarised) on 4 vCPUs, summing to 27 min.", "r²SCAN+U single point, 18 runs (spin-polarised): from 10 s (26 atoms, 48 k-points, light settings) to 2.8 min (26 atoms, 108 k-points, light settings) on 16 vCPUs, summing to 13 min.", "r²SCAN+U search for the lowest filling of the orbitals, 3 runs (26 atoms, 18 k-points, spin-polarised, light settings): 60 s to 8.5 min each on 4 vCPUs (Intel Xeon), summing to 16 min.", "r²SCAN+U single point (26 atoms, 48 k-points, spin-polarised): 3.5 min on 4 vCPUs (Intel Xeon).", "r²SCAN+U relaxation, 4 runs (spin-polarised): from 18 s (26 atoms, 48 k-points, 6 steps) to 5.6 min (52 atoms, 54 k-points, 8 steps) on 16 vCPUs, summing to 9.9 min.", "r²SCAN+U single point with band energies, 3 runs (26 atoms, 196 k-points, spin-polarised): from 29 s (bands at 15 k-points) to 64 s (bands at 41 k-points) on 16 vCPUs, summing to 2.0 min.", "Together these used 9.8 vCPU-hours."]}}